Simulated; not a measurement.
{"formula": "Lu2Sn2O7", "space_group": "Fd-3m", "property": "point defect", "of": {"defect": "F on O's site", "site": ["O", "48f", 0.4098, 0.125, 0.125]}, "method": {"name": "r²SCAN supercell at one k-point, searched from several starting structures in PBEsol, corrected for its size, and set against HSE06's band edges", "program": "VASP 6.6.1, with our DFT code for the band edges and the permittivity, and pydefect 0.10.1 for the correction", "known_error": "Twenty donors' levels were 0.15 eV from measured ones on average, but the seven deeper than 0.1 eV were 0.4 off and the worst 1.4; formation energies were 0.5 eV off for Schottky and Frenkel pairs, nearly all in halides, and a like calculation of neutral oxygen vacancies was 0.8 eV off."}, "notes": ["Charges from +1 to −1 were calculated, in a supercell of 88 atoms whose images lie 10.3 Å apart. There, at one mean-value k-point, away from Γ, VASP relaxed twelve defect structures with PBEsol, and then, with r²SCAN, the best at each charge that the defect held. A relaxation stops, often at its first step in the second functional, once it is predicted to gain under 4 meV more in the first or 8 meV in the second, and that gain is counted. One that runs out of steps may have up to 50 meV left. The size correction (after Kumagai and Oba) uses a static permittivity of 21. Of two sites it is on the one that is lowest at a charge of +1, by 0.10 eV in PBEsol. Its other charges were started only there, and on another site its levels may differ.", "The remaining notes are on the crystal's structure and ground state.", "The gap in r²SCAN is typically 20 to 30% too narrow, by our tests."], "caution": "Some of these results are doubtful; see the notes after them.", "structure": {"origin_choice": 2, "cell": {"a": 10.3}, "sites": [["Lu", "16c", 0, 0, 0], ["Sn", "16d", 0.5, 0.5, 0.5], ["O", "8a", 0.125, 0.125, 0.125], ["O", "48f", 0.4098, 0.125, 0.125]], "relaxed_in": "r²SCAN", "starting_structure": "a calculated one from the Materials Project"}, "values": {"host_band_gap_eV": 4.42, "stable_charges": [1, -1], "transition_levels": [{"charges": "+1/-1", "above_valence_band_eV": 3.77, "below_conduction_band_eV": 0.65}], "formation_energy_with_fermi_level_at_valence_band_top_eV": {"+1": -2.21, "-1": 5.33}, "formation_energy_with_fermi_level_in_mid_gap_eV": 0.0, "growth_for_these_energies": {"favours_the_defect": "most", "chemical_potentials_from_elements_at_0_K_eV": {"F": -4.1, "O": -2.8}, "in_equilibrium_with": ["elemental Sn", "solid SnO₂ from the Materials Project", "solid LuOF from the Materials Project"]}}, "ground_state": {"method": "r²SCAN", "program": "our DFT code", "energy_above_hull_meV_per_atom": 0, "magnetic_order": "none"}, "notes_on_the_results": {"notes": ["Aligned by the mean electrostatic potential, HSE06's valence-band top lies 0.72 eV below r²SCAN's, and its conduction-band bottom 0.21 eV above r²SCAN's, whose gap is 3.49 eV with the supercell's settings. These values leave out spin–orbit coupling, which narrows the ground state's gap by 0.02 eV. Unless it is said below, a deep level stays put while those edges move, so its depth changes by that edge's shift.", "The level (+1/−1) takes more than one electron at once (negative U), and there the charge 0 lies 0.30 eV higher with its electron self-trapped (and its self-interaction taken out).", "At a charge of +1, it has 2 Sn at 2.13 Å, 4 O at 2.58 Å and 2 Lu at 2.67 Å, where O had 2 Sn at 2.04 Å, 2 Lu at 2.45 Å and 4 O at 2.62 Å. At a charge of −1, it has 2 Lu at 2.17 Å, 5 O at 2.35 to 2.61 Å and 2 Sn at 2.42 to 2.47 Å, where O had 2 Sn at 2.04 Å, 2 Lu at 2.45 Å and 4 O at 2.62 Å, and lies 0.8 Å off the site.", "The following capture's numbers are only for information, and aren't settled, since one of its two states is never stable. At a charge of 0 the defect can capture a hole from the valence-band top, which frees 4.07 eV. The atoms then move, by 3.7 amu^½ Å in mass-weighted distance, and give 1.76 eV to phonons, so the emission peaks at 2.31 eV. Of that relaxation, 0.34 eV is the correction for the cell's size, mostly for the ions' polarisation beyond it. The motion and its forces are only those within the cell. By the forces that set off that motion, the phonons' mean energy is 51 meV, and so the Huang–Rhys factor is 35. That makes the band 0.70 eV wide at half its height in the cold, and 0.81 eV at 300 K. The two states' parabolas cross 0.76 eV up, which is the classical barrier to capture without light. Any error in HSE06's gap passes into these energies. This capture is at the level (+1/0), 4.07 eV above the valence-band top and 0.35 eV below the conduction-band bottom. That isn't among the levels above, since the state at a charge of 0 misses being stable by 0.30 eV where it comes nearest. In that state the electron traps itself. 33% of its orbital is on one Sn, with 39% in all on three O nearby. The Sn's 5 bonds to O, of 2.00 to 2.03 Å, lengthen by between 0.06 and 0.15 Å, and its bond to F, of 2.13 Å, lengthens by 0.08 Å. The Sn moves 0.22 Å relative to those neighbours.", "With the Fermi level at the valence-band top, the formation energy is 1.85 eV at a charge of 0. By these runs that charge is never stable.", "F₂ and O₂ are taken as no richer than at 1000 K and 1 bar, and all else is at 0 K. With the Fermi level less than 2.21 eV above the valence-band top its energy is below zero, so it would form until it had pushed the Fermi level back.", "Only the nearest neighbours are listed, so longer bonds may be left out. HSE06 often makes so wide a gap too narrow, by a few tenths of an eV or, in the widest, by over 2 eV, so levels may lie further from one edge or both than is given, and one just inside the true gap may be missed. The edges' error also passes into the formation energies of charged states, and of those with a shallow or localised carrier."]}, "run_times": {"this_property": ["Our DFT code, r²SCAN single point (22 atoms, 4×4×4 k-mesh): 11 s on 4 vCPUs (AMD EPYC).", "Our DFT code, HSE06 single point (22 atoms, 3×3×3 k-mesh): 21 s on 16 vCPUs (AMD EPYC).", "Our DFT code, r²SCAN single point with band energies (22 atoms, 4×4×4 k-mesh, bands at 4 k-points): 11 s on 4 vCPUs (AMD EPYC).", "Our DFT code, r²SCAN DFPT Γ-point phonons, permittivity and Born charges with their ground state (22 atoms, 4×4×4 k-mesh, further k-points of its own for the field's response): 65 s on 16 vCPUs (AMD EPYC).", "pydefect, finite-size charge corrections, 14 runs: 2 to 3 s each on 4 vCPUs, summing to 36 s.", "Its runs, timed or not, include those on the perfect crystal, and any on an element, but not those behind its hull of competing phases."]}}